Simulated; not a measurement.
{"formula": "Th(HSO4)2(SO4)", "space_group": "P-1", "property": "lattice thermal conductivity", "of": {"temperature_K": 600}, "method": {"name": "the phonons' Boltzmann equation with three-phonon, four-phonon and isotope scattering, and wave-like tunnelling between branches, on forces from r²SCAN", "program": "The DFT code, phono3py 4.13 and FourPhonon 1.3, with our own scripts for the force constants", "known_error": "In our tests near 300 K, some in PBEsol, crystals that were too anharmonic for this method or had imaginary modes came out at 0.3 to 4 times the measured value."}, "notes": ["The crystal is taken as perfectly ordered, and any mixing of its elements on one kind of site, as in a solid solution, would usually lower the conductivity, and greatly if their masses differ widely.", "An element's sites are numbered in the order in which the structure lists them.", "Wavevectors q are in the reciprocal axes of the conventional cell.", "The vibrations are calculated without spin–orbit coupling, which can shift them with such heavy atoms.", "The remaining notes are on the crystal's structure and ground state.", "The gap in r²SCAN is typically 20 to 30% too narrow, by our tests.", "With spin–orbit coupling a gap in r²SCAN is usually too narrow, so it needn't be nearer the real one than the gap without."], "caution": "Some of these results are doubtful; see the notes after them.", "values": {"conductivity_W_per_m_K": null}, "structure": {"cell": {"a": 5.785, "b": 9.04, "c": 9.58, "alpha": 65.08, "beta": 87.75, "gamma": 88.82}, "sites": [["Th", "2i", 0.2461, 0.3244, 0.3239], ["H", "2i", 0.1313, 0.7747, 0.0935], ["H", "2i", 0.4503, 0.1785, 0.7717], ["S", "2i", 0.2501, 0.398, 0.6881], ["S", "2i", 0.2546, 0.6951, 0.925], ["S", "2i", 0.2632, 0.8765, 0.4084], ["O", "2i", 0.0168, 0.4292, 0.7357], ["O", "2i", 0.0593, 0.7109, 0.8282], ["O", "2i", 0.0722, 0.7675, 0.4995], ["O", "2i", 0.1974, 0.0448, 0.379], ["O", "2i", 0.2205, 0.8207, 0.9958], ["O", "2i", 0.286, 0.2155, 0.7887], ["O", "2i", 0.2698, 0.5329, 0.049], ["O", "2i", 0.2691, 0.4294, 0.5261], ["O", "2i", 0.3054, 0.8594, 0.2646], ["O", "2i", 0.4242, 0.4888, 0.7267], ["O", "2i", 0.4682, 0.7499, 0.8328], ["O", "2i", 0.4748, 0.8301, 0.5003]], "relaxed_in": "r²SCAN", "starting_structure": "a calculated one from the Materials Project"}, "ground_state": {"method": "r²SCAN", "program": "dft", "energy_above_hull_meV_per_atom": 0, "magnetic_order": "none"}, "notes_on_the_results": {"notes": ["The conductivity isn't settled, since the calculation gives its phonons a mean width of 39.6% of their frequencies, counting none as over 100%, which is too wide for the method, whose limit is 8%. That width may be the method's error, since the crystal has stiff bonds, with phonons up to 3563 cm⁻¹, and where such bonds swing, as in a molecular ion, this method can overstate four-phonon scattering. Without four-phonon scattering, whose calculated rates are unsure once they are so high, the mean width would be 7.1%. The fitted force constants give no imaginary phonon.", "The solution itself came to 1.16 W/(m K), as a mean over directions. That and the figures below may be far off, and count as no values. In our tests, crystals that were too anharmonic mostly came out at 0.4 to 0.9 times their measured conductivities, but CuI at 4 times. The force constants were fitted to the forces in 142 randomly displaced supercells, with Born charges found by perturbation theory with r²SCAN.", "By direction, the solution came to 1.23 W/(m K) along a, 1.01 along b and 1.21 along c, and its principal values are 1.00, 1.08 and 1.41. The lowest lies 15° from b.", "The heat capacity is 2.64 MJ/(m³ K). In displacements as large as classical thermal motion's, the cubic forces are 19% of the harmonic ones. The strongest bonds set that figure, which says little of a loosely held atom. Over all the modes, most of which carry little heat, the phonons' widths are on average 39.6% of their frequencies, and would be 7.1% without four-phonon scattering. Four-phonon collisions make 66% of the scattering of those that carry the heat.", "Half of the heat is carried by phonons below 36 cm⁻¹, and nine tenths below 252, in a spectrum that reaches 3563 and whose widest gap runs from 1347 to 2570. Half is carried by free paths of over 2.1 nm, in modes that hold 0.25% of the heat capacity. Half is carried by phonons that are faster than 2.5 km/s, and half by those that live longer than 0.87 ps. These medians follow whichever modes still carry the heat, so more scattering can raise them.", "By frequency, in steps of 200 cm⁻¹ from zero, the shares of the heat are 86, 7, 1, 0, 0 and 3%, with 3% above 1200. By branch, counted from the lowest at each wavevector, the first 6 carry 16, 33, 19, 1, 1 and 0%, and the other 102 together 29%.", "These are the 8 modes with the largest shares of the heat on this mesh of 175 wavevectors, each with its number of equivalent wavevectors, its frequency, speed and lifetime, and their joint share: branch 3 at q = (0, 1/5, 0), ×2, 30 cm⁻¹, 3.9 km/s, 2.8 ps, 8.7%; branch 2 at q = (0, 1/5, 0), ×2, 22 cm⁻¹, 3.0 km/s, 3.1 ps, 5.5%; branch 3 at q = (0, 1/5, 1/5), ×2, 35 cm⁻¹, 4.0 km/s, 1.5 ps, 4.6%; branch 2 at q = (0, 1/5, 1/5), ×2, 24 cm⁻¹, 3.0 km/s, 1.7 ps, 3.0%; branch 2 at q = (0, 0, 1/5), ×2, 24 cm⁻¹, 3.0 km/s, 1.8 ps, 3.0%; branch 3 at q = (1/7, 0, 0), ×2, 42 cm⁻¹, 4.8 km/s, 0.58 ps, 3.0%; branch 1 at q = (1/7, 0, 0), ×2, 24 cm⁻¹, 2.8 km/s, 1.5 ps, 2.6%; branch 2 at q = (1/7, 0, 0), ×2, 26 cm⁻¹, 3.1 km/s, 1.2 ps, 2.6%. The modes nearest Γ also stand for the longer waves that the mesh misses, so their shares, and those of the lowest frequencies, depend on the mesh. The four-phonon rates are sampled at random, so the lifetime and share of a mode that is scattered mostly that way can be far off.", "It would be 26% higher without four-phonon scattering, the same with one isotope of each element, and the same by relaxation times, which treat every collision as resisting the flow. Tunnelling between modes gives 92% of it, or 1.1 W/(m K), which is left out of the shares of the heat above. In grains of 100 nm, whose walls scatter every phonon, it is 1.16 W/(m K), or 100% as much. That includes 1.1 W/(m K) of tunnelling, which was calculated again with the walls' scattering added to the modes' widths. Of the heat in those grains, tunnelling aside, half is carried below 36 cm⁻¹ and nine tenths below 252, and the lowest three branches carry 67%. With tunnelling, the conductivity within such a grain is 1.23 W/(m K) along a, 1.00 along b and 1.21 along c. Tunnelling isn't calculated again for the mean values without four-phonon scattering and with one isotope of each element, but is held at 1.1 W/(m K).", "By the fitted force constants, the lowest optical mode at Γ is 51 cm⁻¹, with 84% of its kinetic energy on O (19% on O2 and 13% on O3); and the lowest mode of the waves that double the cell, at q = (0, 1/2, 0), is 22 cm⁻¹, moving the atoms mostly along c, with 42% of its kinetic energy on Th, 39% on O and 18% on S. Under 40 cm⁻¹ the fit can be off by tens of cm⁻¹, and can hide a weak instability. A mode can be low because its atoms are heavy, so these shares needn't show which atom is held most loosely.", "At 600 K its phonons are strongly damped. Heat then also shifts their frequencies, which is left out, and can change the value by a third or more. The widths and the four-phonon share may be too high, and the conductivity too low, since the crystal has stiff bonds, with phonons up to 3563 cm⁻¹, and where such bonds swing, as in a molecular ion, this method can overstate four-phonon scattering. Hydrogen's zero-point motion is large, and its effect on the force constants is left out. In our test, r²SCAN gave LiH 1.5 times its measured conductivity, and NaH 3 times a pressed pellet's.", "A separate calculation of its harmonic spectrum, by frozen waves, found no imaginary mode at its own wavevectors."]}, "run_times": {"this_property": ["Drawing of randomly displaced supercells: 10 s on 4 vCPUs (AMD EPYC).", "r²SCAN single point, 146 runs: from 8 s (108 atoms, 4 k-points) to 88 s (180 atoms, 6 k-points) on 16 vCPUs, summing to 83 min.", "r²SCAN DFPT permittivity and Born charges with their ground state (36 atoms, 24 k-points, further k-points of its own for the field's response): 32 s on 16 vCPUs (Intel Xeon).", "phono3py and FourPhonon, phonon Boltzmann transport with three-phonon scattering and randomly sampled four-phonon processes, after a fit of force constants to given forces (36 atoms, 175 three-phonon q-points): 39 min on 32 vCPUs (AMD EPYC).", "Together these used 43 vCPU-hours."]}}